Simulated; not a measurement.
{"formula": "YBi2FeO6", "space_group": "R3", "property": "band gap and magnetic moments under pressure", "method": {"name": "r²SCAN+U (U = 2.5 eV on Fe), from cells of slightly less and more volume with the shape and atoms relaxed, at 0 K", "program": "dft", "known_error": "In our tests of r²SCAN on nine mostly stiff crystals without moments, the gap's dE/d ln V was on average 1.0 eV from the measured one and its dE/dP 7 meV per GPa, though a soft crystal's error per GPa can be many times that, and those tests say nothing of a magnet's slopes."}, "notes": ["The slopes leave out spin–orbit coupling, which can change them.", "The remaining notes are on the crystal's structure and ground state.", "In our tests on oxides, the gap in r²SCAN with a U missed measured ones by 0.5 eV on average, and was about as often too wide as too narrow.", "r²SCAN+U can choose the wrong magnetic order, or give one to a crystal that really has none."], "caution": "Some of these results are doubtful; see the notes after them.", "structure": {"cell": {"a": 5.824, "c": 14.546}, "sites": [["Y", "3a", 0, 0, 0], ["Bi", "3a", 0, 0, 0.218], ["Bi", "3a", 0, 0, 0.716], ["Fe", "3a", 0, 0, 0.5039], ["O", "9b", 0.0119, 0.4272, 0.7778], ["O", "9b", 0.05, 0.763, 0.6053]], "relaxed_in": "r²SCAN+U (U = 2.5 eV on Fe)", "starting_structure": "a calculated one from the Alexandria database"}, "values": {"gap_slope_with_pressure_meV_per_GPa": null, "gap_slope_with_log_volume_eV": null, "least_direct_gap_slope_with_log_volume_eV": null, "log_moment_slope_with_log_volume": 0.03, "hydrostatic_bulk_modulus_GPa": 74.4}, "ground_state": {"method": "r²SCAN+U", "program": "dft", "energy_above_hull_meV_per_atom": 87, "band_gap_eV": 2.72, "band_gap_with_spin_orbit_eV": 2.64, "magnetic_order": "antiferromagnetic"}, "notes_on_the_results": {"notes": ["With 2% less and more volume (steps of 0.02 in ln V), and the shape and atoms relaxed, in the same magnetic order, the pressure changes by +1.68 and −1.30 GPa, which is a bulk modulus of 74.4 GPa. Each 1% of volume changes a by 0.21% and c by 0.58%.", "The r²SCAN+U gap changes by −29 meV when squeezed and by +41 meV when stretched. Those make no single slope. The squeezed side alone gives a dE/d ln V of 1.45 eV and the stretched side 2.03, and neither counts as a result.", "The least direct gap changes by −15 meV when squeezed and by +24 meV when stretched. Those make no single slope. The squeezed side alone gives a dE/d ln V of 0.77 eV and the stretched side 1.20, and neither counts as a result.", "The integral of the spin density's size, which is 0.50 μB per atom, changes by −0.07% when squeezed and by +0.06% when stretched, so d ln m/d ln V is 0.03."]}, "run_times": {"this_property": ["r²SCAN+U relaxation in a fixed cell, 11 runs (20 atoms, 168 k-points, spin-polarised): from 1.7 min to 3.0 min (both of those: 6 steps) on 16 vCPUs (AMD EPYC), summing to 25 min.", "r²SCAN+U single point with band energies, 3 runs (20 atoms, 168 k-points, bands at 97 k-points, spin-polarised): 77 to 98 s each on 16 vCPUs (AMD EPYC), summing to 4.3 min.", "Together these used 7.9 vCPU-hours."]}}